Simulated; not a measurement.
{"formula": "SrCa4O5", "space_group": "C2/m", "property": "point defect", "of": {"defect": "Ca on Sr's site"}, "method": {"name": "DD-RSH-CAM supercell at one k-point, with the atoms held where r²SCAN left them after a search in PBEsol, and corrected for its size", "program": "VASP 6.6.1, with our DFT code for the band gap and the permittivities, and pydefect 0.10.1 for the correction"}, "notes": ["Charges from +2 to −2 were calculated, in a supercell of 80 atoms whose images lie 10.9 Å apart. There, at one mean-value k-point, away from Γ, VASP relaxed 17 defect structures with PBEsol, and then, with r²SCAN, the best at each charge that the defect held. A relaxation stops, often at its first step in the second functional, once it is predicted to gain under 4 meV more in the first or 8 meV in the second, and that gain is counted. One that runs out of steps may have up to 50 meV left. The size correction (after Kumagai and Oba) uses a static permittivity of 15.0 to 16.1 by axis.", "An electron that might trap itself beside it wasn't sought. This Ca has no valence electron left to give once the defect's charge is 0, so at +2 the further holes are on the host's atoms. Only the nearest neighbours are listed, so longer bonds may be left out.", "In our tests on nine oxides of Zn, Cd or main-group metals, DD-RSH-CAM's gap was always wider than the measured one, by 0.7 eV on average. So this gap may be too wide, and levels may lie nearer one edge or both than is given.", "The remaining notes are on the crystal's structure and ground state.", "The gap in r²SCAN is typically 20 to 30% too narrow, by our tests."], "caution": "Some of these results are doubtful; see the notes after them.", "values": {"host_band_gap_eV": 6.85, "stable_charges": null, "transition_levels": [{"charges": "+2/+1", "above_valence_band_eV": null, "below_conduction_band_eV": null}, {"charges": "+1/0", "above_valence_band_eV": null, "below_conduction_band_eV": null}]}, "structure": {"cell": {"a": 11.429, "b": 3.44, "c": 8.452, "beta": 119.49}, "sites": [["Sr", "2a", 0, 0, 0], ["Ca", "4i", 0.1979, 0, 0.7962], ["Ca", "4i", 0.399, 0, 0.5952], ["O", "2c", 0, 0, 0.5], ["O", "4i", 0.2039, 0, 0.3082], ["O", "4i", 0.3951, 0, 0.1074]], "relaxed_in": "r²SCAN", "starting_structure": "a calculated one from the Alexandria database"}, "ground_state": {"method": "r²SCAN", "program": "our DFT code", "energy_above_hull_meV_per_atom": 20, "magnetic_order": "none"}, "notes_on_the_results": {"notes": ["VASP then ran DD-RSH-CAM on three of the defect's structures and on the perfect cell, with the atoms held. Those are the states that were stable in r²SCAN or might become so, and the hybrid hasn't tested any other charge. The valence-band top is the perfect cell's highest level, moved by r²SCAN's step from its k-point to the true top, and the gap of 6.8 eV is DD-RSH-CAM's by our DFT code. DD-RSH-CAM's share of exact exchange falls from 100% at short range to 28% at long range, which is the inverse of the crystal's electronic permittivity, and is half way between at 0.3 Å.", "The study in r²SCAN has these doubts. A hole traps itself beside it by 0.27 eV, and in the perfect crystal by 0.26 eV, so the defect hardly binds it, and the energy and levels at a charge of +1 aren't counted. The hybrid ran only on its structures, so a level beside a charge of +1 isn't settled here either.", "As the Fermi level rises through the gap, the defect's charge seems to go from +2 to +1, then 0. (+2/+1) isn't settled, and came out 0.55 eV above the valence-band top and 6.30 eV below the conduction-band bottom. (+1/0) isn't settled, and came out 0.96 eV above the valence-band top and 5.89 eV below the conduction-band bottom. No negative state was found to be stable in the gap.", "Counting from the valence-band top, the study from r²SCAN's energies, in HSE06's gap of 5.2 eV, has (+1/0) at 0.27 eV. That puts (+1/0) 4.90 eV below HSE06's conduction-band bottom. That study's energy at a charge of +1 isn't plain r²SCAN's, whose self-interaction tends to spread a carrier. The trapped hole's energy is taken from its orbital, as calculated in the same structure without that carrier. Not all of that study's levels are settled.", "At a charge of 0, it has 6 O at 2.43 Å, where Sr had 6 O at 2.50 Å. At a charge of +1, with one unpaired electron and 86% of the atoms' spin on one O, it has 6 O at 2.35 to 2.49 Å, where Sr had 6 O at 2.50 Å. At a charge of +2, it has 6 O at 2.23 to 2.53 Å, where Sr had 6 O at 2.50 Å, and lies 0.4 Å off the site, and 2 O atoms have moved 0.9 to 1.1 Å towards the defect's site, and two O have formed a bond of 1.55 Å.", "At a charge of +2, DD-RSH-CAM leaves a force of 1.0 eV/Å, net of any in the perfect cell, on an atom, so that state might gain up to some tenths of an eV by relaxing."], "on_the_method": {"known_error": "This sort of defect wasn't checked systematically, but donors' levels deeper than 0.1 eV were 0.4 eV from measured ones on average, and anion vacancies' 0.2 eV."}}, "run_times": {"this_property": ["Our DFT code, r²SCAN DFPT permittivity and Born charges with their ground state (10 atoms, 81 k-points, further k-points of its own for the field's response): 9 s on 16 vCPUs (AMD EPYC).", "Our DFT code, RPA@r²SCAN dielectric matrix at one q-point with its ground state (10 atoms, 3 k-points, 1,298 empty bands, 150 eV screening cutoff): 12 s on 16 vCPUs (AMD EPYC).", "Our DFT code, DD-RSH-CAM single point (10 atoms, 36 k-points): 21 s on 16 vCPUs (AMD EPYC).", "Our DFT code, r²SCAN single point (10 atoms, 81 k-points): 8 s on 4 vCPUs (AMD EPYC).", "Our DFT code, HSE06 single point (10 atoms, 36 k-points): 27 s on 16 vCPUs (AMD EPYC).", "Our DFT code, r²SCAN single point with band energies (10 atoms, 144 k-points, bands at 4 k-points): 10 s on 4 vCPUs (AMD EPYC).", "Our DFT code, r²SCAN DFPT Γ-point phonons, permittivity and Born charges with their ground state (10 atoms, 81 k-points, further k-points of its own for the field's response): 19 s on 16 vCPUs (AMD EPYC).", "pydefect, finite-size charge corrections, 18 runs: 2 to 3 s each on 4 vCPUs, summing to 39 s.", "Its runs, timed or not, include those on the perfect crystal, and the semilocal search for the defect's structures."]}}